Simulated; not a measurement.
{"formula": "YCuS2", "space_group": "P2/m", "property": "phonon spectrum", "method": {"name": "harmonic phonons by finite displacements in r²SCAN", "program": "The DFT code for the forces and phonopy 4.13 for the interpolation, with our own scripts for the force constants and sums", "known_error": "In our tests of r²SCAN on insulators without moments, the highest optical frequency at Γ, without any longitudinal shift, was typically 1.3% from the measured one (91 crystals) and the entropy at 298 K 1.2% (62), with nine in ten within about 6 and 4%, but one soft polar mode was 30% too low."}, "notes": ["The force constants are from frozen waves at 8 distinct wavevectors, on a superlattice that is at least 7 Å across.", "The LO–TO splitting is from Born charges and ε∞ found by perturbation theory with r²SCAN.", "On a superlattice under 10 Å across the displacements may be off by 5% or more, since it has few of the long waves on which they rest.", "The sums over the modes are given whether or not the crystal survives to each temperature, and leave out anharmonicity and thermal expansion.", "An instability between the calculated wavevectors could be missed, as could a weak one to a uniform strain.", "The Debye temperature is that of a Debye spectrum with the same mean frequency, and can lie far from the usual one, which rests on the sound waves.", "The dispersion's lines are in the reciprocal axes of the conventional cell, and run from Γ up to the wave that doubles the primitive cell. A point with * is interpolated, which is least sure for the lowest branches, and can make a real mode imaginary. At ζ = 0 the longitudinal modes have their shift for that direction. On a superlattice under 10 Å across, a low mode with * can be off by half or more, as one was in our test of HfVGe.", "Wavevectors q are in the reciprocal axes of the conventional cell.", "The remaining notes are on the crystal's structure and ground state.", "r²SCAN puts Cu's and Ag's filled d levels too high, so such a compound's gap is typically 0.6 to 1.1 eV too narrow, and can close."], "caution": "The crystal's structure or ground state is in some doubt; see the notes after the results.", "values": {"has_imaginary_modes": false, "highest_frequency_cm-1": 351, "optical_frequencies_at_gamma_cm-1": [84, 85, 86, 98, 112, 118, 119, 150, 182, 212, 216, 217, 227, 240, 261, 261, 270, 279, 296, 307, 334], "frequencies_at_zone_boundary_cm-1": {"q = (1/2, 0, 0)": [39, 42, 81, 84, 85, 98, 102, 116, 123, 125, 127, 180, 212, 214, 217, 230, 240, 258, 264, 272, 273, 296, 313, 351], "q = (1/2, 0, 1/2)": [55, 69, 74, 80, 98, 107, 108, 112, 119, 119, 145, 160, 212, 218, 218, 249, 255, 260, 263, 272, 276, 287, 316, 338], "q = (0, 0, 1/2)": [55, 56, 67, 68, 82, 91, 97, 112, 121, 142, 156, 158, 212, 219, 234, 242, 248, 257, 269, 274, 292, 307, 308, 336], "q = (1/2, 1/2, 1/2)": [68, 76, 86, 97, 110, 110, 114, 119, 120, 125, 169, 193, 219, 225, 227, 247, 251, 252, 273, 275, 289, 302, 314, 340], "q = (0, 1/2, 0)": [72, 86, 92, 93, 108, 113, 115, 126, 127, 142, 170, 181, 226, 237, 238, 244, 248, 254, 264, 282, 292, 307, 322, 334], "q = (1/2, 1/2, 0)": [77, 83, 84, 100, 107, 108, 116, 119, 129, 145, 167, 180, 225, 225, 245, 254, 255, 261, 263, 272, 290, 294, 328, 328], "q = (0, 1/2, 1/2)": [77, 79, 89, 100, 108, 112, 116, 121, 121, 127, 170, 195, 225, 229, 234, 238, 244, 257, 268, 279, 294, 302, 332, 333]}, "dispersion_cm-1": {"(ζ, 0, 0)": {"ζ = 0": [0, 0, 0, 84, 85, 86, 97, 113, 118, 119, 151, 182, 212, 216, 217, 227, 240, 261, 264, 270, 295, 296, 333, 334], "ζ = 1/8*": [15, 16, 38, 83, 85, 86, 98, 110, 118, 120, 150, 182, 212, 216, 216, 228, 239, 260, 265, 271, 288, 300, 325, 341], "ζ = 1/4*": [27, 30, 73, 82, 85, 87, 98, 107, 117, 122, 147, 181, 212, 215, 217, 229, 237, 259, 269, 271, 278, 301, 318, 346], "ζ = 3/8*": [36, 38, 81, 85, 85, 98, 103, 104, 117, 123, 140, 180, 212, 214, 217, 230, 238, 258, 268, 272, 272, 298, 314, 350], "ζ = 1/2": [39, 42, 81, 84, 85, 98, 102, 116, 123, 125, 127, 180, 212, 214, 217, 230, 240, 258, 264, 272, 273, 296, 313, 351]}, "(0, ζ, 0)": {"ζ = 0": [0, 0, 0, 84, 85, 86, 98, 112, 119, 124, 150, 181, 212, 217, 227, 240, 241, 261, 270, 279, 296, 307, 317, 334], "ζ = 1/8*": [30, 35, 61, 84, 86, 88, 107, 112, 114, 136, 149, 180, 211, 221, 226, 242, 248, 259, 274, 278, 293, 305, 317, 333], "ζ = 1/4*": [55, 64, 84, 86, 94, 100, 112, 114, 135, 144, 155, 171, 213, 227, 229, 245, 254, 260, 265, 285, 290, 300, 319, 333], "ζ = 3/8*": [69, 82, 85, 91, 106, 107, 114, 118, 136, 155, 163, 173, 221, 233, 236, 247, 247, 258, 266, 281, 295, 302, 321, 333], "ζ = 1/2": [72, 86, 92, 93, 108, 113, 115, 126, 127, 142, 170, 181, 226, 237, 238, 244, 248, 254, 264, 282, 292, 307, 322, 334]}, "(0, 0, ζ)": {"ζ = 0": [0, 0, 0, 84, 85, 86, 97, 113, 118, 119, 151, 192, 212, 216, 227, 240, 261, 261, 270, 278, 296, 303, 308, 334], "ζ = 1/8*": [14, 20, 31, 83, 84, 88, 97, 108, 117, 125, 151, 190, 212, 216, 228, 240, 260, 260, 271, 277, 296, 304, 309, 334], "ζ = 1/4*": [28, 38, 57, 81, 82, 91, 97, 105, 115, 133, 151, 182, 212, 217, 230, 240, 257, 259, 272, 273, 294, 305, 309, 335], "ζ = 3/8*": [42, 54, 64, 76, 81, 91, 97, 113, 113, 139, 152, 169, 212, 218, 233, 241, 251, 257, 270, 273, 293, 306, 309, 336], "ζ = 1/2": [55, 56, 67, 68, 82, 91, 97, 112, 121, 142, 156, 158, 212, 219, 234, 242, 248, 257, 269, 274, 292, 307, 308, 336]}}, "density_of_states": {"bin_width_cm-1": 20, "percent_of_modes": [0, 0, 2, 6, 12, 13, 7, 4, 4, 1, 5, 8, 10, 9, 7, 5, 4, 1]}, "mean_frequency_cm-1": 188, "mean_frequency_by_element_cm-1": {"Y": 150, "Cu": 108, "S": 248}, "debye_temperature_of_the_mean_frequency_K": 362, "widest_gap_cm-1": 13, "branch_groups": [{"branches": 12, "range_cm-1": [0, 195], "kinetic_energy_percent": {"Cu": 47, "Y": 40, "S": 13}}, {"branches": 12, "range_cm-1": [208, 351], "kinetic_energy_percent": {"S": 87, "Y": 10}}], "zero_point_energy_meV_per_atom": 35.0, "vibrational_free_energy_meV_per_atom": {"50 K": 35, "100 K": 31, "200 K": 14, "298 K": -14, "600 K": -141, "1000 K": -369}, "vibrational_entropy_J_per_K_mol_atoms": {"50 K": 3.1, "100 K": 10.1, "200 K": 22.6, "298 K": 31.4, "600 K": 48.1, "1000 K": 60.7}, "isochoric_heat_capacity_J_per_K_mol_atoms": {"50 K": 6.4, "100 K": 14.3, "200 K": 21.0, "298 K": 23.0, "600 K": 24.4, "1000 K": 24.8}, "isochoric_specific_heat_at_298_K_J_per_g_K": 0.425, "mean_on_site_force_constant_N_per_m": {"Y": 141, "Cu": 52, "S": 124}, "rms_displacement_along_one_axis_at_298_K_Å": {"Y": 0.084, "Cu": 0.119, "S": 0.085}, "rms_displacement_along_one_axis_at_0_K_Å": {"Y": 0.039, "Cu": 0.053, "S": 0.05}, "rms_displacement_by_axis_at_298_K_Å": {"Y": {"a": 0.094, "b": 0.076, "c": 0.08}, "Cu": {"a": 0.1, "b": 0.114, "c": 0.139}, "S": {"a": 0.083, "b": 0.085, "c": 0.088}}}, "structure": {"cell": {"a": 6.16, "b": 3.905, "c": 6.794, "beta": 90.45}, "sites": [["Y", "1a", 0, 0, 0], ["Y", "1f", 0, 0.5, 0.5], ["Cu", "2m", 0.3752, 0, 0.327], ["S", "2m", 0.2502, 0, 0.6645], ["S", "2n", 0.2521, 0.5, 0.1719]], "relaxed_in": "r²SCAN", "starting_structure": "a calculated one from the Alexandria database"}, "ground_state": {"method": "r²SCAN", "program": "dft", "energy_above_hull_meV_per_atom": 7, "magnetic_order": "none"}, "notes_on_the_results": {"notes": ["The optical frequencies at Γ are without the shift of the longitudinal modes, which takes none above the highest.", "The zone's boundary is listed only where a wave doubles the cell. The softest mode there has 42% of its kinetic energy on Y, 32% on Cu and 26% on S, and moves the atoms mostly along c.", "The remaining notes are on the crystal's structure and ground state.", "The crystal lies 7 meV per atom above another structure of this formula, one from the Materials Project in space group Pnma."]}, "run_times": {"this_property": ["r²SCAN single point, 21 runs (8 atoms, 192 k-points): 12 to 21 s each on 4 vCPUs (Intel Xeon), summing to 6.7 min.", "r²SCAN single point, 57 runs (16 atoms, 96 k-points): 12 to 41 s each on 16 vCPUs (Intel Xeon), summing to 18 min.", "r²SCAN DFPT permittivity and Born charges with their ground state (8 atoms, 90 k-points, further k-points of its own for the field's response): 34 s on 16 vCPUs (Intel Xeon).", "phonopy, phonon spectrum and thermal properties from given force constants (8 atoms): 2 s on 4 vCPUs (Intel Xeon).", "phonopy, phonon density of states from given force constants (8 atoms): 2 s on 4 vCPUs (Intel Xeon).", "phonopy, phonon dispersion from given force constants (8 atoms): 2 s on 4 vCPUs (Intel Xeon).", "Together these used 5.4 vCPU-hours."]}}